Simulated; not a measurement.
{"formula": "BaAu2InS4", "space_group": "I222", "property": "Bader charges", "method": {"name": "r²SCAN+rVV10, with Bader's analysis of the density", "program": "our DFT code", "known_error": "In our tests on over 100 crystals, our DFT code's and VASP's mean charges of an element differed by 0.01 e in the median, and by about 0.3 e at most, in perchlorates, where our DFT code's match a calculation with all the electrons."}, "notes": ["A Bader charge is not an oxidation state: in a salt it's usually smaller, and in an alloy it also counts how the atoms share the space.", "Our own script averages the atoms' charges, and gives any maximum of the density on a bond between two like atoms of a non-metal or metalloid to those atoms.", "Electrons between the atoms, as in an electride, count as an atom's unless the density has a maximum there.", "The values leave out spin–orbit coupling."], "values": {"mean_charges_e": {"Ba": 1.52, "Au": 0.2, "In": 1.33, "S": -0.81}, "mean_basin_volumes_Å3": {"Ba": 25.6, "Au": 23.3, "In": 17.4, "S": 25.8}}, "structure": {"cell": {"a": 6.758, "b": 7.081, "c": 8.055}, "sites": [["Ba", "2a", 0, 0, 0], ["Au", "4j", 0, 0.5, 0.1771], ["In", "2c", 0, 0, 0.5], ["S", "8k", 0.2158, 0.1967, 0.322]], "relaxed_in": "r²SCAN+rVV10", "starting_structure": "a calculated one from the Alexandria database"}, "ground_state": {"method": "r²SCAN+rVV10", "program": "our DFT code", "energy_above_hull_meV_per_atom": 57, "magnetic_order": "none"}, "run_times": {"this_property": ["Our DFT code, r²SCAN+rVV10 single point with Bader charges (8 atoms, 500 k-points): 13 s on 16 vCPUs (AMD EPYC)."]}}